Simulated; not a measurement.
{"formula": "Lu2O3", "space_group": "C2/m", "property": "electronic permittivity and Born charges", "method": {"name": "HSE06 perturbation theory, with the ions held, on the structure from r²SCAN", "program": "dft", "known_error": "In our tests of HSE06 on 19 crystals without moments, the electronic permittivity was typically 2% from the measured one, and at worst 35% too low."}, "notes": ["The indices and the reflectance, at normal incidence, hold well below the gap and above the vibrations, and the polarisability is by Clausius and Mossotti's relation. A single permittivity is a mean over directions, and the single index and the reflectance follow from the mean electronic permittivity. The principal indices are listed lowest first, and the birefringence is their spread.", "Tensors have x along a and y in the plane of a and b, and a Born tensor is that of the atom at its site's listed position, with a row for each direction of the field. An element's sites are numbered in the structure's order.", "The structure's stability wasn't tested in HSE06.", "The remaining notes are on the crystal's structure and ground state.", "The gap in r²SCAN is typically 20 to 30% too narrow, by our tests."], "caution": "The crystal's structure or ground state is in some doubt; see the notes after the results.", "structure": {"cell": {"a": 13.755, "b": 3.387, "c": 8.413, "beta": 100.39}, "sites": [["Lu", "4i", 0.1352, 0, 0.4867], ["Lu", "4i", 0.1914, 0, 0.1374], ["Lu", "4i", 0.4678, 0, 0.1853], ["O", "2a", 0, 0, 0], ["O", "4i", 0.0305, 0, 0.657], ["O", "4i", 0.292, 0, 0.3779], ["O", "4i", 0.3257, 0, 0.0323], ["O", "4i", 0.3727, 0, 0.7194]], "relaxed_in": "r²SCAN", "starting_structure": "a calculated one from the Materials Project"}, "values": {"electronic_permittivity": 3.9, "refractive_index": 1.97, "principal_refractive_indices": [1.951, 1.985, 1.987], "birefringence": 0.036, "reflectance_below_the_gap": 0.107, "electronic_polarisability_Å3_per_formula_unit": 7.54, "electronic_permittivity_tensor": [[3.81, 0, 0], [0, 3.95, 0], [0, 0, 3.94]], "born_charges_e": [{"site": "Lu1", "mean": 3.64, "tensor": [[3.61, 0, 0.01], [0, 3.64, 0], [-0.03, 0, 3.66]]}, {"site": "Lu2", "mean": 3.62, "tensor": [[3.47, 0, -0.22], [0, 3.51, 0], [-0.2, 0, 3.89]]}, {"site": "Lu3", "mean": 3.69, "tensor": [[3.54, 0, 0.27], [0, 3.91, 0], [0.28, 0, 3.61]]}, {"site": "O1", "mean": -2.48, "tensor": [[-2.18, 0, 0.04], [0, -2.77, 0], [0.1, 0, -2.5]]}, {"site": "O2", "mean": -2.43, "tensor": [[-2.32, 0, 0.37], [0, -2.48, 0], [0.34, 0, -2.48]]}, {"site": "O3", "mean": -2.41, "tensor": [[-2.27, 0, -0.38], [0, -2.37, 0], [-0.43, 0, -2.59]]}, {"site": "O4", "mean": -2.42, "tensor": [[-2.67, 0, -0.02], [0, -2.19, 0], [-0.01, 0, -2.39]]}, {"site": "O5", "mean": -2.45, "tensor": [[-2.26, 0, -0.05], [0, -2.63, 0], [0, 0, -2.45]]}]}, "measured": ["Measured on Lu2O3 (Ia-3): electronic permittivity 4.", "Measured: refractive index 1.99 (B-type, at 589 nm, only one index listed).", "Measured: refractive index 1.99 (B, at 589 nm)."], "ground_state": {"method": "r²SCAN", "program": "dft", "energy_above_hull_meV_per_atom": 43, "magnetic_order": "none"}, "notes_on_the_results": {"notes": ["The remaining notes are on the crystal's structure and ground state.", "The crystal lies 43 meV per atom above another structure of this formula, a measured one (COD 1537844) in space group Ia-3."]}, "run_times": {"this_property": ["HSE06 single point (15 atoms, 15 k-points): 12 s on 16 vCPUs (AMD EPYC).", "HSE06 DFPT permittivity and Born charges with their ground state (15 atoms, 15 k-points, further k-points of its own for the field's response): 63 s on 16 vCPUs (AMD EPYC).", "Together these used 20 vCPU-minutes."]}}